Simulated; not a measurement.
{"formula": "HgGeF6", "space_group": "R-3", "property": "spin–orbit splittings at the band edges", "method": {"name": "r²SCAN with spin–orbit coupling", "program": "dft", "known_error": "In our tests on 11 semiconductors with no atom heavier than tellurium, r²SCAN's split-off energies were typically 5% under the measured ones (in Carrier and Wei, arXiv:cond-mat/0403409), while its gaps are usually too narrow, and its spin splittings have had only one test against measurement (Sakano et al., arXiv:1205.3005)."}, "notes": ["The bands, and so the gap, were made self-consistent with spin–orbit coupling, with no atom moved.", "The crystal has an inversion, which with time reversal keeps every level twofold, so no band's spins are split.", "Coordinates of k are in the reciprocal axes of the conventional cell.", "The remaining notes are on the crystal's structure and ground state.", "The gap of a halide in r²SCAN is typically 25 to 35% too narrow, by our tests."], "values": {"r²SCAN_gap_without_the_coupling_eV": 3.44, "r²SCAN_gap_with_the_coupling_eV": 3.35, "valence_top_at": "zone-boundary point k = (0, 0.5, 1)", "conduction_bottom_at": "Γ", "valence_spin_splitting_meV": 0, "valence_spin_splitting_coefficient_α_eV_Å": 0, "conduction_spin_splitting_meV": 0, "conduction_spin_splitting_coefficient_α_eV_Å": 0}, "structure": {"cell": {"a": 5.103, "c": 14.248}, "sites": [["Hg", "3a", 0, 0, 0], ["Ge", "3b", 0, 0, 0.5], ["F", "18f", 0.017, 0.2965, 0.4269]], "relaxed_in": "r²SCAN", "starting_structure": "a calculated one, made by putting other elements into a structure from the Materials Project or the Crystallography Open Database and relaxing it with the learned potential PET-OMat"}, "ground_state": {"method": "r²SCAN", "program": "dft", "energy_above_hull_meV_per_atom": 0, "magnetic_order": "none"}, "notes_on_the_results": {"notes": ["Without the coupling, neither edge is a threefold level that lies clear of the other bands, so no split-off energy is given."]}, "run_times": {"this_property": ["r²SCAN+SOC single point with band energies (8 atoms, 98 k-points, with a search for the band edges over many further k-points): 7 s on 16 vCPUs (Intel Xeon)."]}}